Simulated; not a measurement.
{"material": "amorphous Al₃₃Si₃₁Hf₂₄Mg₁₂ oxide", "family": "amorphous high-κ oxides", "design": {"base": "Al", "second": "Si", "second_percent": 31, "third": "Mg", "third_percent": 12, "fourth": "Hf", "fourth_percent": 24, "nitrogen": 0}, "nominal_atomic_percent": {"Al": 12.15, "Hf": 8.84, "Mg": 4.42, "O": 63.17, "Si": 11.42}, "method": "One cell of this glass, which learned potentials quenched from the melt and DFT then relaxed. One cell's values scatter about the glass's. Springs kept the hot anions from pairing. So fast a quench leaves more disorder than a real glass has, and the composition may really crystallise or unmix. VASP then calculated the cells in r²SCAN+rVV10 at one k-point, without spin. A cell counts as relaxed if no force is over 0.15 eV/Å. A learned potential proposes how the ions follow a strain or a field, and directions in which it slides are pinned. That can leave one cell's modulus a fifth too high. The moduli are Voigt's averages, an upper bound. Neighbours are counted within 1.32 times the cation's usual distance to its three nearest anions, and their means are over the cations. The mean bond length averages each kind of bond's median. The formation energy is from the elements' crystals and molecules, whose runs had their own cutoff and k-meshes, with no correction. The electrons' responses are plain r²SCAN's. The spectrum is of independent electrons on a finer mesh, with the empty bands raised by HSE06's shift. Tauc's line is fitted where α is 30,000 to 200,000 per cm, and no gap is given where it ends well below the cells' lowest transitions. The index is at 633 nm, from ε∞ in a finite field, with that spectrum's dispersion.", "check_against_measurements": {"summary": "Against measurements on dense films and bulk glasses of oxides and oxynitrides, this method's mean error, and its root-mean-square error in a change, were: density 1% low and 5% (45 cases); Young's modulus 18% low and 21% (29 cases); index 1% high and 3% (34 cases); dielectric constant κ 3% low and 37% (76 cases); Tauc gap 13% low and 23% (31 cases, and 1 with no value). Over amorphous materials of all sorts, they were 1% high and 2% for 50 bond lengths, and 1% high and 13% for 53 coordination numbers. No formation energy or thermal conductivity was compared.", "properties": {"density": {"bar": "met", "least_change_taken_as_resolved": "12%"}, "Young's modulus": {"bar": "missed, with an error in a change of 21% (23% among films), against a bar of 11% and 64% for predicting no change", "least_change_taken_as_resolved": "26%"}, "refractive index": {"bar": "missed, with an error in a change of 4.1% among films, against a bar of 3.5% and 19% for predicting no change", "least_change_taken_as_resolved": "7%"}, "dielectric constant κ": {"bar": "missed, with an error in a change of 37% (45% among films), against a bar of 15% and 90% for predicting no change", "least_change_taken_as_resolved": "57%"}, "Tauc gap": {"bar": "missed, with an error in a change of 23%, against a bar of 9% and 39% for predicting no change", "least_change_taken_as_resolved": "26%"}, "mean bond length": {"bar": "missed, with an error in a change of 2.7% among films, against a bar of 2% and 22% for predicting no change", "least_change_taken_as_resolved": "4%"}, "mean coordination number": {"bar": "missed, with an error in a change of 13% (15% among films), against a bar of 10% and 69% for predicting no change", "least_change_taken_as_resolved": "17%"}}}, "atoms_in_the_cell": {"Al": 12, "Hf": 9, "Mg": 4, "O": 62, "Si": 11}, "density_g_per_cm3": 4.628, "youngs_modulus_gpa": 89.81, "mean_coordination": 4.639, "mean_bond_length_angstrom": 1.859, "formation_energy_ev_per_atom": -3.243, "static_dielectric_constant": 9.503, "refractive_index": 1.732, "tauc_gap_ev": 6.207, "bulk_modulus_gpa": 68.128, "shear_modulus_gpa": 35.074, "electronic_dielectric_constant": 2.945, "hse06_gap_between_levels_at_gamma_ev": 5.524, "failures": [], "structure_from_the_learned_potential": {"cubic_cell_side_angstrom": 10.601, "positions_angstrom": {"Al": [[2.144, 4.547, 1.175], [2.502, 6.83, 7.427], [2.603, 8.673, 10.194], [9.354, 1.277, 4.688], [2.872, 7.199, 1.959], [0.03, 8.038, 7.843], [5.771, 6.257, 7.97], [4.458, 8.188, 4.923], [0.55, 5.733, 3.554], [6.549, 1.555, 7.939], [8.63, 10.082, 7.127], [0.047, 5.266, 6.398]], "Hf": [[7.682, 6.991, 6.176], [0.264, 0.344, 9.619], [10.206, 7.559, 0.242], [4.06, 1.375, 5.516], [6.914, 9.606, 4.254], [5.832, 8.694, 0.768], [8.546, 3.671, 2.789], [6.942, 3.814, 5.532], [3.486, 1.057, 9.105]], "Mg": [[1.788, 8.414, 5.124], [9.45, 2.637, 7.951], [1.34, 2.944, 5.197], [6.792, 6.649, 2.973]], "O": [[6.938, 2.1, 9.533], [4.555, 1.922, 10.488], [3.365, 7.903, 3.543], [9.703, 5.174, 2.831], [9.028, 3.224, 0.95], [10.305, 9.927, 3.536], [2.746, 2.254, 4.118], [4.594, 9.714, 9.016], [2.225, 10.414, 10.197], [0.829, 6.818, 6.708], [0.43, 9.361, 6.558], [0.66, 4.662, 0.25], [0.803, 4.733, 4.921], [2.631, 2.907, 9.067], [1.633, 0.658, 7.941], [8.527, 8.075, 4.461], [5.08, 9.942, 5.029], [4.803, 6.474, 9.346], [9.407, 8.061, 1.966], [6.921, 10.38, 7.723], [1.776, 0.555, 2.412], [5.988, 0.031, 0.965], [5.739, 4.317, 10.377], [7.084, 4.803, 3.662], [9.14, 4.225, 9.193], [0.443, 7.465, 3.994], [6.969, 0.739, 3.295], [10.253, 0.1, 0.922], [0.595, 3.829, 7.354], [0.226, 1.347, 5.718], [3.861, 8.309, 0.805], [1.912, 5.712, 2.512], [0.008, 2.315, 9.707], [9.491, 0.626, 8.089], [8.59, 2.868, 4.677], [8.912, 5.446, 6.099], [1.508, 7.774, 0.828], [2.881, 5.165, 7.666], [5.531, 2.582, 5.078], [4.813, 1.389, 7.506], [10.078, 6.596, 8.854], [5.975, 7.956, 7.352], [3.524, 5.595, 0.799], [8.818, 8.328, 7.189], [10.278, 8.989, 9.421], [3.358, 7.681, 6.175], [7.605, 2.639, 7.065], [8.361, 0.014, 5.444], [5.888, 6.555, 1.211], [4.381, 1.138, 2.69], [2.473, 10.48, 5.545], [6.132, 7.548, 4.768], [7.491, 6.124, 8.337], [6.888, 8.635, 9.707], [6.094, 5.444, 6.442], [10.02, 1.734, 3.074], [2.016, 7.92, 8.707], [6.426, 2.574, 1.583], [2.55, 2.937, 1.588], [8.635, 6.241, 0.219], [6.73, 8.628, 2.535], [2.8, 2.754, 6.489]], "Si": [[10.086, 3.636, 10.452], [8.72, 5.796, 9.286], [2.866, 1.755, 2.596], [9.802, 8.362, 3.475], [5.914, 1.104, 2.132], [6.02, 9.178, 8.457], [1.177, 0.196, 6.464], [5.004, 5.702, 0.153], [5.942, 2.729, 10.6], [0.163, 0.454, 2.377], [2.258, 3.683, 7.729]]}}, "structure_relaxed_by_dft": {"cubic_cell_side_angstrom": 10.609, "positions_angstrom": {"Al": [[2.138, 4.564, 1.164], [2.509, 6.838, 7.452], [2.584, 8.679, 10.225], [9.37, 1.279, 4.698], [2.871, 7.218, 1.975], [0.029, 8.047, 7.853], [5.782, 6.269, 7.96], [4.463, 8.199, 4.94], [0.57, 5.744, 3.563], [6.547, 1.552, 7.935], [8.646, 10.094, 7.123], [0.056, 5.272, 6.408]], "Hf": [[7.702, 6.998, 6.178], [0.263, 0.342, 9.629], [10.212, 7.544, 0.234], [4.067, 1.36, 5.509], [6.924, 9.609, 4.251], [5.837, 8.695, 0.757], [8.565, 3.668, 2.798], [6.947, 3.814, 5.529], [3.49, 1.049, 9.105]], "Mg": [[1.799, 8.417, 5.144], [9.454, 2.633, 7.962], [1.345, 2.95, 5.21], [6.749, 6.644, 2.979]], "O": [[6.933, 2.09, 9.532], [4.548, 1.925, 10.495], [3.361, 7.915, 3.56], [9.74, 5.16, 2.844], [9.026, 3.238, 0.949], [10.293, 9.945, 3.537], [2.743, 2.251, 4.129], [4.628, 9.732, 9.029], [2.224, 10.42, 10.211], [0.837, 6.826, 6.725], [0.436, 9.365, 6.573], [0.647, 4.691, 0.24], [0.829, 4.749, 4.935], [2.628, 2.903, 9.084], [1.638, 0.654, 7.959], [8.538, 8.089, 4.469], [5.083, 9.954, 5.028], [4.815, 6.492, 9.34], [9.432, 8.054, 1.967], [6.944, 10.392, 7.727], [1.771, 0.553, 2.414], [5.971, 0.022, 0.965], [5.741, 4.321, 10.363], [7.102, 4.812, 3.665], [9.139, 4.227, 9.189], [0.45, 7.476, 4.006], [6.969, 0.73, 3.292], [10.246, 0.107, 0.92], [0.598, 3.832, 7.36], [0.234, 1.345, 5.724], [3.858, 8.312, 0.81], [1.926, 5.725, 2.51], [0.006, 2.32, 9.715], [9.509, 0.627, 8.087], [8.598, 2.867, 4.688], [8.932, 5.452, 6.102], [1.498, 7.789, 0.851], [2.888, 5.167, 7.675], [5.539, 2.573, 5.074], [4.813, 1.378, 7.504], [10.077, 6.601, 8.857], [6.002, 7.969, 7.352], [3.517, 5.594, 0.774], [8.83, 8.337, 7.194], [10.302, 8.993, 9.432], [3.368, 7.692, 6.201], [7.606, 2.642, 7.069], [8.372, 0.017, 5.444], [5.875, 6.554, 1.209], [4.377, 1.153, 2.686], [2.479, 10.485, 5.554], [6.136, 7.559, 4.774], [7.499, 6.136, 8.328], [6.923, 8.644, 9.716], [6.103, 5.446, 6.438], [10.03, 1.75, 3.078], [2.016, 7.923, 8.734], [6.424, 2.574, 1.576], [2.515, 2.951, 1.603], [8.628, 6.238, 0.217], [6.732, 8.628, 2.529], [2.801, 2.741, 6.504]], "Si": [[10.086, 3.645, 10.455], [8.716, 5.799, 9.288], [2.857, 1.761, 2.6], [9.812, 8.368, 3.479], [5.912, 1.105, 2.13], [6.052, 9.187, 8.463], [1.181, 0.197, 6.477], [5.0, 5.705, 0.137], [5.94, 2.731, 10.599], [0.155, 0.459, 2.377], [2.263, 3.68, 7.74]]}}, "run_times": ["melt and quench on the learned potential PET-MAD-S 1.6 (with VASP's single points, to correct its pressure), 6 runs (97 to 103 atoms): 6,711 to 7,433 s each on 4 vCPUs (AMD EPYC).", "r²SCAN+rVV10 relaxation in VASP, 6 runs (97 to 103 atoms): 291 to 388 s each on 16 vCPUs (AMD EPYC, Intel Xeon).", "r²SCAN response to a field in VASP, 4 runs (97 to 103 atoms): 648 to 1,902 s each on 16 vCPUs (AMD EPYC, Intel Xeon).", "r²SCAN+rVV10 force constants in VASP, 4 runs (97 to 103 atoms): 451 to 1,035 s each on 16 vCPUs (AMD EPYC).", "r²SCAN+rVV10 elastic constants in VASP, 6 runs (97 to 103 atoms): 609 to 1,077 s each on 16 vCPUs (AMD EPYC, Intel Xeon).", "HSE06 levels in VASP, 4 runs (97 to 103 atoms): 124 to 182 s each on 16 vCPUs (AMD EPYC, Intel Xeon).", "r²SCAN optical spectrum in VASP, 4 runs (97 to 103 atoms): 557 to 705 s each on 16 vCPUs (AMD EPYC)."]}